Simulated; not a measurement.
{"formula": "NaGeO(AsO4)", "space_group": "C2/c", "property": "lattice thermal conductivity", "of": {"temperature_K": 600}, "method": {"name": "the phonons' Boltzmann equation with three-phonon, four-phonon and isotope scattering, and wave-like tunnelling between branches, on forces from r²SCAN", "program": "The DFT code, phono3py 4.13 and FourPhonon 1.3, with our own scripts for the force constants", "known_error": "In our test of r²SCAN near 300 K on 7 crystals with such strongly damped phonons, it was typically a factor of 1.4 from the measured value, and mostly too low."}, "notes": ["The crystal is taken as perfectly ordered, and any mixing of its elements on one kind of site, as in a solid solution, would usually lower the conductivity, and greatly if their masses differ widely.", "The conductivity is a mean over directions, for the perfect lattice as it is at 0 K, whether or not that survives to this temperature.", "The force constants were fitted to the forces in 86 randomly displaced supercells, with Born charges found by perturbation theory with r²SCAN.", "The strongest bonds set the cubic forces' share, which says little of a loosely held atom.", "The carriers' medians are weighted by the heat that each mode carries, and that of the free path needn't be the product of the other two. These medians follow whichever modes still carry the heat, so more scattering can raise them.", "Branches are counted from the lowest at each wavevector.", "The phonons' mesh has 490 wavevectors, and a listed mode's share of the heat is that of all its equivalent wavevectors together. The modes nearest Γ also stand for the longer waves that the mesh misses, so their shares, and those of the lowest frequencies, depend on the mesh.", "Tunnelling between branches is in the conductivity, and is left out of the shares of the heat and of the medians.", "An element's sites are numbered in the order in which the structure lists them.", "Wavevectors q are in the reciprocal axes of the conventional cell.", "The remaining notes are on the crystal's structure and ground state.", "The gap in r²SCAN is typically 20 to 30% too narrow, by our tests."], "caution": "Some of these results are doubtful; see the notes after them.", "values": {"conductivity_W_per_m_K": 3.1, "conductivity_by_axis_W_per_m_K": {"a": 2.8, "b": 2.7, "c": 3.5}, "principal_conductivities_W_per_m_K": [2.7, 2.8, 3.8], "isotopically_pure_conductivity_W_per_m_K": 3.1, "conductivity_in_100_nm_grains_W_per_m_K": 2.7, "conductivity_by_axis_within_one_100_nm_grain_W_per_m_K": {"a": 2.5, "b": 2.4, "c": 3.0}, "frequency_below_which_heat_is_carried_in_100_nm_grains_cm-1": {"50%": 88, "90%": 330}, "percent_of_heat_by_the_lowest_three_branches_in_100_nm_grains": 67, "lattice_thermal_diffusivity_mm2_per_s": 0.91, "isochoric_heat_capacity_MJ_per_m3_K": 3.39, "heat_carriers": {"median_free_path_nm": 8.8, "median_speed_km_per_s": 3.4, "median_lifetime_ps": 2.3, "percent_of_heat_capacity_that_carries_half_the_heat": 0.82}, "frequency_below_which_heat_is_carried_cm-1": {"50%": 75, "90%": 297}, "percent_of_heat_by_frequency_cm-1": {"0 to 50": 18, "50 to 100": 46, "100 to 150": 14, "150 to 200": 6, "200 to 250": 3, "250 to 300": 3, "300 to 350": 2, "350 to 400": 2, "400 to 450": 1, "over 450": 5}, "percent_of_heat_by_branch": {"1": 24, "2": 26, "3": 23, "4": 3, "5": 2, "6": 2, "7 to 48": 21}, "modes_that_carry_the_most_heat": [{"branch": 3, "at": "q = (0, 0, 1/7)", "equivalent_wavevectors": 2, "frequency_cm-1": 58, "speed_km_per_s": 7.2, "lifetime_ps": 13, "percent_of_heat": 4.9}, {"branch": 3, "at": "q = (1/7, 0, −1/7)", "equivalent_wavevectors": 2, "frequency_cm-1": 55, "speed_km_per_s": 6.9, "lifetime_ps": 9.7, "percent_of_heat": 3.3}, {"branch": 3, "at": "q = (0, 1/5, 0)", "equivalent_wavevectors": 2, "frequency_cm-1": 56, "speed_km_per_s": 7.2, "lifetime_ps": 6.2, "percent_of_heat": 2.4}, {"branch": 2, "at": "q = (0, 1/5, 1/7)", "equivalent_wavevectors": 4, "frequency_cm-1": 49, "speed_km_per_s": 4.5, "lifetime_ps": 7.8, "percent_of_heat": 1.9}, {"branch": 2, "at": "q = (0, 0, 1/7)", "equivalent_wavevectors": 2, "frequency_cm-1": 33, "speed_km_per_s": 4.5, "lifetime_ps": 13, "percent_of_heat": 1.9}, {"branch": 3, "at": "q = (0, 1/5, 1/7)", "equivalent_wavevectors": 4, "frequency_cm-1": 70, "speed_km_per_s": 6.0, "lifetime_ps": 3.7, "percent_of_heat": 1.6}, {"branch": 3, "at": "q = (1/7, 1/5, 0)", "equivalent_wavevectors": 4, "frequency_cm-1": 74, "speed_km_per_s": 6.4, "lifetime_ps": 3.2, "percent_of_heat": 1.6}, {"branch": 2, "at": "q = (1/7, 1/5, −1/7)", "equivalent_wavevectors": 4, "frequency_cm-1": 51, "speed_km_per_s": 4.2, "lifetime_ps": 6.6, "percent_of_heat": 1.4}], "heat_capacity_weighted_anharmonic_linewidth_percent_of_frequency": 4.7, "cubic_forces_at_classical_thermal_displacements_percent_of_harmonic": 21, "four_phonon_percent_of_heat_carrying_phonons_scattering": 13, "tunnelling_percent_of_conductivity": 23}, "structure": {"cell": {"a": 6.572, "b": 8.673, "c": 6.771, "beta": 113.42}, "sites": [["Na", "4e", 0, 0.3285, 0.25], ["Ge", "4a", 0, 0, 0], ["As", "4e", 0, 0.6847, 0.25], ["O", "4e", 0, 0.0683, 0.25], ["O", "8f", 0.1076, 0.2045, 0.6095], ["O", "8f", 0.191, 0.4335, 0.9259]], "relaxed_in": "r²SCAN", "starting_structure": "a calculated one from the Alexandria database"}, "ground_state": {"method": "r²SCAN", "program": "dft", "energy_above_hull_meV_per_atom": 0, "magnetic_order": "none"}, "notes_on_the_results": {"notes": ["The direction of the lowest principal value lies along b.", "The conductivity would be 13% higher without four-phonon scattering, and 1% higher in the relaxation-time approximation.", "Our own correction for the longest sound waves, which phono3py's mesh samples poorly, gives 11% of the conductivity.", "The grains' walls are taken to scatter every phonon. The conductivity in grains includes 0.73 W/(m K) of tunnelling, which was calculated again with the walls' scattering added to the modes' widths. The values by axis within one grain include tunnelling.", "Tunnelling isn't calculated again for the mean values without four-phonon scattering and with one isotope of each element, but is held at 0.73 W/(m K).", "By the fitted force constants, the lowest optical mode at Γ is 95 cm⁻¹, with 69% of its kinetic energy on O (45% on O3 and 18% on O2), 16% on As and 15% on Na; and the lowest mode of the waves that double the cell, at q = (1/2, 1/2, 0), is 74 cm⁻¹, moving the atoms mostly along c, with 32% of its kinetic energy on Ge, 30% on O (14% on O2), 20% on As and 19% on Na. A mode can be low because its atoms are heavy, so these shares needn't show which atom is held most loosely.", "At 600 K its phonons are strongly damped. Heat then also shifts their frequencies, which is left out, and can change the value by a third or more.", "A separate calculation of its harmonic spectrum, by frozen waves, found no imaginary mode at its own wavevectors."]}, "run_times": {"this_property": ["Drawing of randomly displaced supercells: 2 s on 4 vCPUs (AMD EPYC).", "r²SCAN single point, 70 runs: from 5 s (64 atoms, 6 k-points) to 28 s (80 atoms, 2×2×2 k-mesh) on 16 vCPUs, summing to 14 min.", "r²SCAN single point, 20 runs: from 11 s (48 atoms, 2×2×2 k-mesh) to 32 s (80 atoms, 3 k-points) on 4 vCPUs (Intel Xeon), summing to 7.7 min.", "r²SCAN DFPT permittivity and Born charges with their ground state (16 atoms, 63 k-points, further k-points of its own for the field's response): 29 s on 16 vCPUs (Intel Xeon).", "phono3py and FourPhonon, phonon Boltzmann transport with three-phonon scattering and randomly sampled four-phonon processes, after a fit of force constants to given forces (16 atoms, 490 three-phonon q-points): 9.2 min on 16 vCPUs (AMD EPYC).", "Together these used 6.9 vCPU-hours."]}}